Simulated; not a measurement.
{"formula": "Ti2TaAuC", "space_group": "P4/mmm", "property": "optical response and colour of a metal", "method": {"name": "r²SCAN", "program": "dft", "known_error": "In our tests on 21 metals, its reflectance near 633 nm missed the measured one by 4 percentage points in the median, but by 19 to 28 in copper, TiN and AuAl₂, and in an earlier test by 38 in VN."}, "notes": ["The spectrum is that of independent particles, without local fields or spin–orbit coupling. The free electrons' damping isn't calculated, but taken as 0.1 eV. The transitions between bands are smeared by 0.1 eV, and their lifetimes, which would smooth peaks and dips, are left out.", "A reflectance is a flat surface's at normal incidence, and the colour is that of its mirror reflection in daylight. They and ε are means over polarisations. The film is free-standing and has that mean ε, and the sunlight is AM1.5G. The sphere is far smaller than the wavelength, and a value for a range is a mean over photon energy. The dip is the lowest clear local minimum from 390 to 750 nm, and its place is only rough.", "r²SCAN puts the filled d bands of Au too high, so any transitions from them begin too low, in a true metal by some tenths of an eV. These are the figures of the magnetic order that is given, and can change much with that order. The plasma energy and colour can be far off if the moments are false.", "The lowest plasmon is taken as the first energy at which ε₁ rises through zero with an ε₂ under 2, or under 5 if that zero is sharp. The strongest peak of energy loss can lie far higher. Over 8 eV ε₁ often grazes zero, so the plasmon can be many eV wide, and another zero could have counted. Its energy hasn't been tested against measurement."], "caution": "The crystal's structure or ground state is in some doubt; see the notes after the results.", "structure": {"cell": {"a": 4.165, "c": 4.268}, "sites": [["Ti", "2e", 0, 0.5, 0.5], ["Ta", "1a", 0, 0, 0], ["Au", "1c", 0.5, 0.5, 0], ["C", "1b", 0, 0, 0.5]], "relaxed_in": "r²SCAN", "starting_structure": "a calculated one from the Alexandria database"}, "values": {"unscreened_plasma_energy_of_free_electrons_eV": 2.93, "least_unscreened_plasma_energy_over_polarisations_eV": 2.64, "polarisation_of_plasmon_and_onset": "along c", "lowest_plasmon_eV": 9.49, "interband_onset_eV": null, "reflectance_percent": {"450 nm": 55, "550 nm": 53, "633 nm": 51, "650 nm": 49}, "permittivity_at_633_nm": {"ε1": 15, "ε2": 22}, "dip_in_reflectance": {"wavelength_nm": 700, "reflectance_percent": 46}, "interband_ε2": {"0.5 eV": 19, "0.75 eV": 22, "1 eV": 23, "1.25 eV": 26, "1.5 eV": 22, "2 eV": 23, "3 eV": 11, "5 eV": 10}, "colour_CIELAB": {"L*": 78, "a*": -1, "b*": -1, "C*": 2}, "sunlight_absorbed_by_an_opaque_piece_percent": 49, "daylight_through_a_10_nm_film_percent": 18, "width_of_hyperbolic_range_eV": 0.0, "absorption_of_a_small_sphere_in_water_um2_per_um3": {"400 to 700 nm": 13, "700 to 1350 nm": 4.4}, "mean_interband_ε2_from_800_to_2500_nm": 23}, "ground_state": {"method": "r²SCAN", "program": "dft", "energy_above_hull_meV_per_atom": 106, "magnetic_order": "ferromagnetic"}, "notes_on_the_results": {"notes": ["The free electrons' plasma energy is 2.93 eV (2.6 across c and 3.4 along c). The plasmon is given for light polarised along c, where the crystal conducts best. That polarisation's ε₁ first rises through zero at 0.64 eV, but with an ε₂ of 21 that is too damped to count as a plasmon. The lowest zero that is sharp, or has little loss, is the plasmon at 9.49 eV.", "Up to 8 eV, the mean ε₂ of the transitions between bands has local peaks of 26 at 1.2 eV, 24 at 2.2 eV, 14 at 3.6 eV and 13 at 6.4 eV. For light polarised along c, the ε₂ of the transitions between bands is already over 1 at 0.3 eV, the lowest energy that is looked at, so no onset is given. A clear window, in which it stays under 1 just above the plasmon, is looked for only where the plasmon lies under 5 eV.", "Between 0.5 and 5 eV, a small sphere of it in water absorbs with its most prominent peak at 3.88 eV, where its cross-section for each volume is 39 μm² per μm³ and ε is −0.31 + 8.3i for the polarisation that absorbs most. The sphere's plasmon needs ε₁ near −3.5 and a small ε₂.", "From 2.49 eV to 2.72 eV, ε₁ is negative for one polarisation and positive for another, and that is the widest of several such stretches. But to count as hyperbolic it has to be larger in size than ε₂ in both, and no such range is 0.05 eV wide. Within that stretch it comes nearest at 2.60 eV, where ε is −2.7 + 22i across c and 2.4 + 20i along c.", "The remaining notes are on the crystal's structure and ground state.", "DFT often gives a metal weak moments that the real one lacks, so this one's may not be real."]}, "run_times": {"this_property": ["r²SCAN single point with independent-particle optics (5 atoms, 1,152 k-points, 288-point k-mesh for the optics, 70 bands, k·p interpolation between the k-points, spin-polarised): 98 s on 4 vCPUs (Intel Xeon)."]}}